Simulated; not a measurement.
{"formula": "SrBi2O6", "space_group": "P-31m", "property": "thermal expansion", "method": {"name": "the quasi-harmonic approximation to first order (Grüneisen's relation), by finite displacements in r²SCAN", "program": "The DFT code for the forces and stresses, with our own scripts for the phonons and their sums", "known_error": "In our test of r²SCAN on 31 insulators without moments, mostly simple and all bonded in three dimensions, the mean coefficient near 300 K was typically 9% from the measured one, and nine in ten were within 20%, while the seven whose axes were compared, all uniaxial, were typically 1 × 10⁻⁶/K off along an axis and 4 at worst, which a crystal that expands more may exceed."}, "notes": ["The phonons are frozen waves at 2 special wavevectors, in supercells of up to 36 atoms, with the crystal pulled and pushed by up to 0.8%.", "The modes and the stiffness are kept as at 0 K, so above 300 K a real crystal's coefficient usually rises further than these do.", "The full quasi-harmonic approximation, which lets the crystal soften as it swells and here, as a simplification, takes each frequency as a straight line in the strain, tends to overshoot in insulators.", "The listed modes are at the volume of 0 K, and their Grüneisen parameters are for pressure from all sides. A single mode's is less sure than a group's, above all at a low frequency.", "Left out are defects, melting and other changes of phase, and any anharmonicity beyond the modes' shift with strain.", "A mean coefficient is over the directions, and at one temperature unless a range is named. The bulk moduli are Reuss's bound. Those at 0 and 300 K are the static lattice's at those temperatures' volumes, so they have only the softening that comes from swelling. The modes are grouped by frequency, and their Grüneisen parameters are weighted by heat capacity. Those, the thermal pressures and any compliances are at the volume of 0 K with zero-point motion, and the mean coefficient is the thermal pressure over three times the modulus there.", "Wavevectors q are in the reciprocal axes of the conventional cell.", "The vibrations are calculated without spin–orbit coupling, which can shift them with such heavy atoms.", "The remaining notes are on the crystal's structure and ground state.", "The gap in r²SCAN is typically 20 to 30% too narrow, by our tests."], "caution": "Some of these results are doubtful; see the notes after them.", "values": {"mean_linear_expansion_at_300_K_1e-6_per_K": 7.1, "expansion_by_axis_at_300_K_1e-6_per_K": {"a": 5.0, "b": 5.0, "c": 11.3}, "thermal_pressure_by_axis_at_300_K_MPa_per_K": {"a": 1.9, "b": 1.9, "c": 1.4}, "compliances_at_0_K_per_TPa": {"S11 + S12": 4.62, "S13": -2.66, "S33": 15.4}, "mean_linear_expansion_by_temperature_1e-6_per_K": {"100 K": null, "200 K": 5.8, "300 K": 7.1, "400 K": 7.7, "500 K": 8.1, "700 K": 8.4, "1000 K": 8.6, "1300 K": 8.7}, "mean_linear_expansion_from_300_to_1000_K_1e-6_per_K": 8.2, "fully_quasi_harmonic_expansion_at_300_K_1e-6_per_K": 7.4, "mean_gruneisen_parameter_at_300_K": 0.74, "mean_frequency_by_third_of_the_modes_cm-1": {"lowest": 107, "middle": 298, "highest": 531}, "gruneisen_parameter_by_third_of_the_modes": {"lowest": 0.9, "middle": 0.5, "highest": 0.8}, "part_of_mean_expansion_by_third_of_the_modes_1e-6_per_K": {"lowest": 3.4, "middle": 1.8, "highest": 1.9}, "thermal_pressure_at_300_K_MPa_per_K": 1.5, "zero_point_swelling_percent_of_volume": 0.59, "volume_at_300_K_Å3_per_atom": 16.19, "density_at_300_K_g_per_cm3": 6.85, "static_bulk_modulus_GPa": 73, "bulk_modulus_at_0_K_GPa": 72, "bulk_modulus_at_300_K_GPa": 70, "heat_capacity_at_constant_pressure_at_300_K_J_per_K_mol_atoms": 20.1, "specific_heat_at_300_K_J_per_g_K": 0.301, "calculated_wavevectors": [{"at": "q = (0, 0, 1/4)", "percent_of_zone": 25.0, "modes_as_cm-1_and_gruneisen_parameter": [[33, 3.1], [33, 3.1], [49, 1.8], [88, -0.5], [114, 3.4], [114, 3.4], [164, 0.3], [164, -0.4], [164, -0.4], [215, 0.6], [215, 0.6], [217, 0.89], [245, 0.25], [245, 0.25], [258, 0.37], [419, 0.68], [419, 0.68], [442, 0.84], [442, 0.84], [482, 0.94], [482, 0.94], [495, 0.68], [562, 0.64], [564, 0.83], [564, 0.83], [570, 0.79], [575, 0.78]]}, {"at": "q = (1/2, 0, 1/4)", "percent_of_zone": 75.0, "modes_as_cm-1_and_gruneisen_parameter": [[53, -0.9], [55, -0.6], [72, -0.3], [106, 2.7], [107, 1.8], [120, 1.4], [138, 0.8], [156, -0.3], [166, 1.2], [194, 0.47], [200, 0.23], [214, 0.84], [222, 0.75], [256, 0.14], [307, 0.14], [416, 0.8], [417, 0.69], [464, 0.85], [474, 0.94], [489, 0.71], [494, 0.73], [505, 0.89], [535, 0.7], [551, 0.77], [574, 0.7], [578, 0.72], [580, 0.83]]}]}, "measured": ["Measured: volume 15.77 Å³/atom (diffraction)."], "structure": {"cell": {"a": 5.571, "c": 5.369}, "sites": [["Sr", "1a", 0, 0, 0], ["Bi", "2d", "1/3", "2/3", 0.5], ["O", "6k", 0.3706, 0, 0.2831]], "relaxed_in": "r²SCAN", "starting_structure": "a measured one from the Crystallography Open Database"}, "ground_state": {"method": "r²SCAN", "program": "dft", "energy_above_hull_meV_per_atom": 21, "magnetic_order": "none"}, "notes_on_the_results": {"notes": ["As a check, a set that samples the zone more coarsely (2 special wavevectors, in supercells of up to 18 atoms) gives a mean coefficient of 7.1 × 10⁻⁶/K and a mean Grüneisen parameter of 0.74, both at 300 K. Along an axis the two sets' coefficients differ by up to 0.1 × 10⁻⁶/K. Both sets were chosen by the learned potentials PET-OMAD and PET-MAD, which give 9.6 and 4.3 × 10⁻⁶/K for the mean coefficient at 300 K, on structures that the potentials relaxed and DFT didn't.", "At 100 K these wavevectors give a mean coefficient of 3.6 × 10⁻⁶/K, which may be far off and isn't counted as a result, since they stand poorly for the lowest modes.", "In the coarser set of wavevectors, the Grüneisen parameters of the groups of modes differ by up to 0.01, and their mean frequencies by up to 1%.", "Modes with a negative Grüneisen parameter cancel 10% of what the rest adds to the mean coefficient. In the coarser set that share is 20%.", "In DFT the crystal has no imaginary mode at the wavevectors that were calculated for these numbers, near the volume that zero-point motion gives it. It is stable throughout the zone in the learned potentials PET-OMAD, PET-MAD and PET-OMat, on structures that the potentials relaxed and DFT didn't.", "A separate calculation of its harmonic spectrum, by frozen waves, found no imaginary mode at its own wavevectors.", "The remaining notes are on the crystal's structure and ground state.", "Learned potentials relaxed some other structures of this formula and put them higher, and DFT didn't calculate them, so one may still be lower."]}, "run_times": {"this_property": ["The learned potential PET-OMAD, relaxation, and quasi-harmonic phonons in supercells (9-atom unit cell): 2.1 min on 4 vCPUs (AMD EPYC).", "The learned potential PET-MAD, relaxation, and quasi-harmonic phonons in supercells (9-atom unit cell): 2.7 min on 4 vCPUs (AMD EPYC).", "The learned potential PET-OMat, relaxation, and quasi-harmonic phonons in supercells (9-atom unit cell): 2.0 min on 4 vCPUs (AMD EPYC).", "r²SCAN single point, 52 runs: from 3 s (9 atoms, 192 k-points) to 2.5 min (36 atoms, 54 k-points) on 4 vCPUs, summing to 35 min.", "r²SCAN single point, 46 runs: from 9 s (18 atoms, 96 k-points) to 50 s (36 atoms, 54 k-points) on 16 vCPUs, summing to 20 min.", "r²SCAN single point, 4 runs (36 atoms): from 3 s (54 k-points) to 4 s (48 k-points) on one H100 GPU, summing to 14 s.", "Together these used 8.1 vCPU-hours and 14 s of an H100."]}}